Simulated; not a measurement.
{"formula": "Zn3In2S6", "space_group": "P3m1", "property": "Seebeck coefficient against doping and temperature", "of": {"carriers": "holes"}, "method": {"name": "Boltzmann equation at a constant relaxation time, on r²SCAN's bands with spin–orbit coupling and without rVV10", "program": "The DFT code and BoltzTraP2 26.3.1", "known_error": "In our tests on 18 doped crystals with gaps under 1 eV in r²SCAN, it missed 76 measured coefficients by 24 μV/K in the median, and nine in ten by under 100. Our checks add no k-points between the lines that a note describes, so a value can occasionally be off by several times what they show, above all where many bands cross near an edge, as in a supercell."}, "notes": ["The undoped values hang on the gap, and the coefficient above all on the assumption that electrons and holes have the same relaxation time. At 300 K they hold only for a perfect crystal, since a real one's defects can outnumber so few carriers.", "Each mass is that of one parabolic band with as many holes and the same conductivity or Seebeck coefficient. Those are of the holes alone, and count the undoped crystal's own among them.", "While one sign of carrier conducts, the coefficient depends on how the relaxation time changes with energy, and not on its length. The second set of values has scattering in proportion to the density of states, which in doped crystals missed measurements by more, nearly always falling short, and sometimes had the wrong sign.", "The highest power factor is sought among the dopings of 10¹⁷ to 10²¹ per cm³ that give the coefficient the carriers' own sign, and leave the Fermi level within 0.5 eV of the gap.", "Doping only moves the Fermi level in the static crystal's bands, which is crude at 10²¹ per cm³. Phonon drag and polarons are left out, and whether the crystal can be so doped or so heated isn't calculated."], "caution": "Some of these results are doubtful; see the notes after them.", "structure": {"cell": {"a": 3.859, "c": 18.157}, "sites": [["Zn", "1a", 0, 0, 0], ["Zn", "1a", 0, 0, 0.4221], ["Zn", "1b", "1/3", "2/3", 0.5892], ["In", "1b", "1/3", "2/3", 0.1845], ["In", "1c", "2/3", "1/3", 0.7957], ["S", "1a", 0, 0, 0.2401], ["S", "1a", 0, 0, 0.556], ["S", "1a", 0, 0, 0.8764], ["S", "1b", "1/3", "2/3", 0.0461], ["S", "1b", "1/3", "2/3", 0.3847], ["S", "1b", "1/3", "2/3", 0.7232]], "relaxed_in": "r²SCAN+rVV10", "starting_structure": "a calculated one from the Materials Project"}, "values": {"net_doping_per_cm3": [1e+18, 1e+19, 1e+20, 1e+21], "seebeck_coefficient_microvolt_per_K": {"300 K": [529, 335, 148, 11], "600 K": [-50, 350, 204, 27], "900 K": [-84, 84, 227, 53]}, "seebeck_coefficient_with_scattering_by_density_of_states_microvolt_per_K": {"300 K": [454, 304, 136, -5], "600 K": [-287, 21, 188, -3], "900 K": [-188, -184, 149, 10]}, "seebeck_coefficient_by_axis_microvolt_per_K": {"a": {"300 K": [530, 335, 148, 11], "600 K": [51, 367, 204, 27], "900 K": [-25, 152, 230, 52]}, "c": {"300 K": [-138, 407, 206, 27], "600 K": [-386, -478, 151, null], "900 K": [-270, -317, -246, null]}}, "conductivity_over_relaxation_time_1e18_per_ohm_m_s": {"300 K": [0.028, 0.28, 2.8, 24], "600 K": [0.14, 0.3, 2.8, 22], "900 K": [0.68, 0.63, 2.7, 20]}, "conductivity_over_relaxation_time_by_axis_1e18_per_ohm_m_s": {"a": {"300 K": [0.042, 0.42, 4.2, 37], "600 K": [0.16, 0.44, 4.2, 34], "900 K": [0.77, 0.81, 4.1, 30]}, "c": {"300 K": [0.00011, 0.00062, 0.0088, 0.16], "600 K": [0.097, 0.019, 0.013, 0.19], "900 K": [0.49, 0.28, 0.047, null]}}, "undoped_seebeck_coefficient_microvolt_per_K": {"300 K": -359, "600 K": -166, "900 K": -101}, "undoped_seebeck_coefficient_with_scattering_by_density_of_states_microvolt_per_K": {"300 K": -538, "600 K": -274, "900 K": -186}, "undoped_seebeck_coefficient_by_axis_microvolt_per_K": {"a": {"300 K": -248, "600 K": -89, "900 K": -46}, "c": {"300 K": -616, "600 K": -354, "900 K": -265}}, "undoped_conductivity_over_relaxation_time_1e18_per_ohm_m_s": {"300 K": 0.0031, "600 K": 0.16, "900 K": 0.7}, "undoped_conductivity_over_relaxation_time_by_axis_1e18_per_ohm_m_s": {"a": {"300 K": 0.0033, "600 K": 0.17, "900 K": 0.78}, "c": {"300 K": 0.0029, "600 K": 0.14, "900 K": 0.52}}, "undoped_carriers_of_each_sign_per_cm3": {"300 K": 1.9e+16, "600 K": 1.2e+18, "900 K": 6.6e+18}, "fermi_level_below_the_valence_band_top_eV": {"300 K": [-0.1, -0.04, 0.04, 0.35], "600 K": [-0.21, -0.12, 0.01, 0.33], "900 K": [-0.25, -0.2, -0.03, 0.31]}, "conductivity_mass_in_electron_masses": {"300 K": [1.0, 1.0, 1.0, 1.2], "600 K": [1.0, 1.0, 1.0, 1.3], "900 K": [1.0, 1.0, 1.1, 1.4]}, "seebeck_mass_in_electron_masses": {"300 K": [1.3, 1.3, 1.3, 0.38], "600 K": [1.1, 1.1, 1.1, 0.45], "900 K": [0.98, 0.98, 0.94, 0.6]}, "highest_power_factor_over_relaxation_time_1e10_W_per_m_K2_s": {"300 K": 6.1, "600 K": 12, "900 K": 16}, "doping_at_that_power_factor_per_cm3": {"300 K": 9e+19, "600 K": 2e+20, "900 K": 2e+20}, "seebeck_coefficient_at_that_power_factor_microvolt_per_K": {"300 K": 157, "600 K": 168, "900 K": 169}, "gap_of_these_bands_eV": 0.32}, "ground_state": {"method": "r²SCAN+rVV10", "program": "dft", "energy_above_hull_meV_per_atom": 78, "magnetic_order": "none"}, "notes_on_the_results": {"notes": ["The undoped crystal's own electrons and holes change the coefficient by 10 μV/K or more up to 10¹⁹ per cm³ at 600 K and up to 10¹⁹ at 900 K, and the second set's often at heavier doping and lower temperature too. Those values, of which some even have their sign reversed, hang on the gap, and on giving electrons and holes the same relaxation time. r²SCAN usually makes a gap too narrow. HSE06 gives these bands a gap of 0.74 eV.", "The bands have a gap of 0.32 eV, against a gap of 0.33 eV without spin–orbit coupling.", "The sums count the calculated bands' states within 1.2 eV of the band edges, with BoltzTraP2's limit on the Fermi function's argument (fd._FD_XMAX) set to 60. For the second set, our script finds the mean squared velocity at each energy in bins of 0.005 meV, on up to eight randomly shifted k-meshes.", "BoltzTraP2 interpolated the bands from 314 k-points that symmetry leaves distinct, and misses further points near the edges by about 1 meV. The crystal's lattice planes lie up to 18.2 Å apart, so each k-point near a band edge was put on a line of 16 across the zone, at right angles to those planes. As a check, the sums were repeated with lines of half as many, and with a Fourier series that is smoother from one line to the next, each time with other random shifts. That changes the given tables of Seebeck coefficients and conductivities by 4% or less, with a coefficient's size taken as at least 86 μV/K and at most 500. Any that it changes by over 5%, or doesn't give, is null, as is an axis's coefficient wherever its conductivity is. So is any mass or power factor that rests on one, or itself changes by over 10%, or whose best doping isn't settled.", "The values without an axis are for grains of all orientations side by side. It can conduct under 5% as well along c as it does at best, so the coefficient there is of little use, and a few carriers of the other sign can set it.", "The remaining notes are on the crystal's structure and ground state.", "In r²SCAN+rVV10, a gap as narrow as this crystal's is often half the real one, or less."]}, "run_times": {"this_property": ["r²SCAN single point, 2 runs (11 atoms): 10 s (36 k-points) and 13 s (200 k-points) on 4 vCPUs (Intel Xeon).", "r²SCAN single point with band energies (11 atoms, 144 k-points, bands at 79 k-points): 7 s on 16 vCPUs (AMD EPYC).", "r²SCAN single point with band energies (11 atoms, 144 k-points, bands at 12 k-points): 13 s on 4 vCPUs (Intel Xeon).", "r²SCAN+SOC single point with band energies, 3 runs (11 atoms, 144 k-points): from 19 s (bands at 35 k-points) to 22 s (bands at 28 k-points) on 16 vCPUs (AMD EPYC), summing to 62 s.", "r²SCAN+SOC single point with band energies (11 atoms, 144 k-points, bands at 232 k-points): 4.1 min on 16 vCPUs (Intel Xeon).", "BoltzTraP2, band interpolation and Boltzmann transport, 3 runs (11 atoms, 14 bands): from 15 s (162 irreducible k-points) to 41 s (314 irreducible k-points) on 4 vCPUs (AMD EPYC), summing to 85 s.", "Together these used 92 vCPU-minutes."]}}